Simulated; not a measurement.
{"material": "amorphous Sn₄₄In₃₉Ga₁₇ oxide", "family": "amorphous oxide semiconductors", "design": {"base": "Sn", "second": "Ga", "second_percent": 17, "third": "In", "third_percent": 39, "fourth": null, "fourth_percent": 0}, "nominal_atomic_percent": {"Ga": 6.25, "In": 14.34, "O": 63.24, "Sn": 16.18}, "method": "One cell of this glass, which learned potentials quenched from the melt and DFT then relaxed. One cell's values scatter about the glass's. Springs kept the hot anions from pairing. So fast a quench leaves more disorder than a real glass has, and the composition may really crystallise or unmix. VASP then calculated the cells in r²SCAN+rVV10 at one k-point, without spin. A learned potential proposes how the ions follow a strain or a field, and directions in which it slides are pinned. That can leave one cell's modulus a fifth too high. The moduli are Voigt's averages, an upper bound. Neighbours are counted within 1.32 times the cation's usual distance to its three nearest anions, and their means are over the cations. The mean bond length averages each kind of bond's median. The formation energy is from the elements' crystals and molecules, with no correction. The electrons' responses are plain r²SCAN's. The spectrum is of independent electrons on a finer mesh, with the empty bands raised by HSE06's shift. Tauc's line is fitted where α is 30,000 to 200,000 per cm, and no gap is given where it ends well below the cells' lowest transitions. The index is at 633 nm, from ε∞ in a finite field, with that spectrum's dispersion.", "check_against_measurements": {"summary": "Against measurements on dense films and bulk glasses of oxides and oxynitrides, this method's mean error, and its root-mean-square error in a change, were: density 1% low and 5% (45 cases); Young's modulus 18% low and 21% (29 cases); index 1% high and 3% (34 cases); dielectric constant κ 3% low and 37% (76 cases); Tauc gap 13% low and 23% (31 cases, and 1 with no value). Over amorphous materials of all sorts, they were 1% high and 2% for 50 bond lengths, and 1% high and 13% for 53 coordination numbers. No formation energy or thermal conductivity was compared.", "properties": {"density": {"bar": "met", "least_change_taken_as_resolved": "12%"}, "Young's modulus": {"bar": "missed, with an error in a change of 21% (23% among films), against a bar of 11% and 64% for predicting no change", "least_change_taken_as_resolved": "26%"}, "refractive index": {"bar": "missed, with an error in a change of 4.1% among films, against a bar of 3.5% and 19% for predicting no change", "least_change_taken_as_resolved": "7%"}, "dielectric constant κ": {"bar": "missed, with an error in a change of 37% (45% among films), against a bar of 15% and 90% for predicting no change", "least_change_taken_as_resolved": "57%"}, "mean bond length": {"bar": "missed, with an error in a change of 2.7% among films, against a bar of 2% and 22% for predicting no change", "least_change_taken_as_resolved": "4%"}, "mean coordination number": {"bar": "missed, with an error in a change of 13% (15% among films), against a bar of 10% and 69% for predicting no change", "least_change_taken_as_resolved": "17%"}}}, "atoms_in_the_cell": {"Ga": 6, "In": 14, "O": 62, "Sn": 16}, "density_g_per_cm3": 6.599, "youngs_modulus_gpa": 123.983, "mean_coordination": 5.556, "mean_bond_length_angstrom": 2.08, "formation_energy_ev_per_atom": -1.818, "bulk_modulus_gpa": 105.677, "shear_modulus_gpa": 47.523, "failures": [], "structure_from_the_learned_potential": {"cubic_cell_side_angstrom": 10.74, "positions_angstrom": {"Ga": [[10.454, 1.253, 5.396], [3.495, 2.077, 2.544], [9.144, 3.478, 7.919], [10.68, 2.257, 1.602], [1.783, 6.78, 8.15], [3.792, 2.911, 9.443]], "In": [[7.648, 7.113, 2.477], [9.919, 9.695, 2.898], [7.261, 2.027, 2.364], [5.845, 7.78, 10.17], [5.255, 4.968, 1.205], [5.035, 0.016, 8.339], [4.619, 7.533, 3.574], [6.721, 2.358, 9.764], [1.717, 0.026, 0.128], [5.444, 4.469, 4.565], [0.942, 2.02, 8.443], [1.574, 4.371, 0.165], [6.947, 2.007, 5.877], [2.234, 4.716, 3.233]], "O": [[9.562, 1.703, 8.296], [7.71, 3.749, 6.803], [7.974, 1.479, 0.316], [3.092, 8.095, 7.701], [2.954, 6.493, 4.156], [8.982, 9.65, 9.385], [0.361, 0.445, 3.856], [8.045, 4.15, 9.288], [6.119, 8.845, 2.717], [7.185, 3.326, 4.05], [3.184, 1.159, 4.219], [5.879, 5.942, 3.091], [1.034, 8.694, 0.37], [2.854, 2.991, 7.859], [3.721, 4.036, 0.158], [1.204, 1.949, 6.294], [9.334, 2.673, 2.766], [0.559, 8.161, 8.36], [5.486, 8.355, 5.316], [0.139, 4.08, 7.94], [8.094, 5.853, 4.769], [8.66, 0.833, 5.624], [6.961, 0.918, 7.934], [2.613, 3.783, 5.103], [5.998, 0.575, 4.717], [3.626, 9.288, 10.735], [4.497, 6.968, 0.965], [1.649, 2.958, 2.183], [1.881, 2.29, 10.262], [8.067, 10.74, 2.601], [10.516, 0.446, 1.073], [8.461, 8.401, 3.988], [0.371, 5.319, 4.299], [5.36, 5.723, 6.258], [5.235, 1.268, 2.006], [9.925, 6.193, 10.16], [5.081, 2.908, 5.922], [6.929, 3.721, 0.953], [9.081, 8.579, 1.123], [7.847, 9.189, 6.409], [7.111, 6.418, 0.479], [6.352, 9.72, 0.177], [2.178, 9.055, 5.394], [10.661, 10.443, 6.678], [2.763, 0.461, 1.827], [1.461, 0.022, 8.878], [4.221, 3.806, 2.877], [9.994, 3.225, 5.385], [0.879, 8.566, 3.204], [8.983, 5.501, 2.251], [5.755, 8.888, 8.331], [2.173, 6.158, 9.775], [10.431, 7.767, 5.885], [5.224, 6.367, 8.761], [3.466, 0.219, 6.986], [1.667, 6.014, 6.535], [3.516, 9.053, 2.742], [4.748, 1.33, 9.873], [1.802, 5.935, 1.595], [10.319, 3.635, 0.34], [5.473, 3.585, 8.729], [7.786, 6.61, 7.661]], "Sn": [[8.569, 7.325, 5.994], [4.946, 7.553, 7.08], [2.16, 10.217, 3.696], [8.793, 10.655, 7.523], [1.707, 9.652, 7.272], [9.085, 4.33, 3.929], [3.292, 2.064, 6.054], [8.277, 10.327, 0.508], [1.2, 7.251, 4.785], [6.965, 9.697, 4.482], [8.669, 4.912, 0.338], [4.783, 10.122, 1.488], [0.932, 4.185, 6.08], [2.612, 7.475, 0.563], [10.175, 8.09, 10.051], [6.517, 5.04, 7.858]]}}, "structure_relaxed_by_dft": {"cubic_cell_side_angstrom": 10.735, "positions_angstrom": {"Ga": [[10.445, 1.248, 5.388], [3.492, 2.072, 2.567], [9.138, 3.494, 7.868], [10.696, 2.251, 1.616], [1.786, 6.776, 8.145], [3.788, 2.897, 9.473]], "In": [[7.647, 7.114, 2.455], [9.909, 9.701, 2.894], [7.261, 2.042, 2.351], [5.883, 7.768, 10.137], [5.252, 4.967, 1.195], [5.012, 10.729, 8.386], [4.618, 7.537, 3.556], [6.745, 2.353, 9.734], [1.721, 0.038, 0.12], [5.458, 4.474, 4.556], [0.933, 2.04, 8.458], [1.561, 4.405, 0.155], [6.922, 1.991, 5.873], [2.251, 4.72, 3.23]], "O": [[9.553, 1.711, 8.263], [7.667, 3.745, 6.789], [7.984, 1.485, 0.319], [3.091, 8.102, 7.687], [2.959, 6.498, 4.159], [8.985, 9.646, 9.38], [0.366, 0.453, 3.836], [8.051, 4.155, 9.269], [6.102, 8.864, 2.702], [7.184, 3.317, 4.048], [3.172, 1.13, 4.235], [5.885, 5.947, 3.069], [1.041, 8.707, 0.387], [2.857, 2.978, 7.871], [3.701, 4.051, 0.175], [1.2, 1.943, 6.302], [9.344, 2.668, 2.784], [0.566, 8.166, 8.37], [5.505, 8.335, 5.298], [0.146, 4.105, 7.941], [8.077, 5.835, 4.776], [8.64, 0.83, 5.605], [6.949, 0.908, 7.946], [2.609, 3.758, 5.092], [5.953, 0.547, 4.752], [3.634, 9.325, 10.678], [4.527, 6.987, 0.94], [1.659, 2.957, 2.202], [1.878, 2.287, 10.284], [8.046, 0.004, 2.613], [10.501, 0.436, 1.075], [8.459, 8.388, 3.98], [0.371, 5.306, 4.294], [5.342, 5.713, 6.247], [5.236, 1.263, 2.026], [9.948, 6.185, 10.162], [5.068, 2.907, 5.911], [6.928, 3.722, 0.942], [9.076, 8.573, 1.126], [7.847, 9.19, 6.399], [7.139, 6.423, 0.454], [6.365, 9.722, 0.155], [2.167, 9.052, 5.384], [10.644, 10.414, 6.649], [2.755, 0.46, 1.833], [1.423, 0.037, 8.871], [4.234, 3.805, 2.881], [9.969, 3.236, 5.425], [0.855, 8.547, 3.208], [8.974, 5.49, 2.252], [5.769, 8.876, 8.31], [2.18, 6.187, 9.79], [10.426, 7.676, 5.934], [5.203, 6.359, 8.751], [3.455, 0.213, 7.01], [1.708, 6.0, 6.526], [3.468, 8.997, 2.659], [4.758, 1.32, 9.918], [1.811, 5.957, 1.609], [10.321, 3.633, 0.348], [5.46, 3.587, 8.753], [7.768, 6.597, 7.652]], "Sn": [[8.541, 7.324, 5.983], [4.937, 7.549, 7.063], [2.155, 10.193, 3.674], [8.785, 10.648, 7.514], [1.699, 9.653, 7.274], [9.082, 4.325, 3.934], [3.29, 2.05, 6.064], [8.28, 10.328, 0.506], [1.193, 7.243, 4.785], [6.967, 9.704, 4.461], [8.673, 4.906, 0.329], [4.784, 10.125, 1.457], [0.943, 4.183, 6.075], [2.631, 7.504, 0.593], [10.184, 8.09, 10.062], [6.49, 5.034, 7.854]]}}, "run_times": ["melt and quench on the learned potential PET-MAD-S 1.6, 6 runs (98 to 103 atoms): 2,195 to 6,760 s each on 16 vCPUs (AMD EPYC, Intel Xeon).", "r²SCAN+rVV10 relaxation in VASP, 6 runs (98 to 103 atoms): 743 to 5,333 s each on 16 vCPUs (AMD EPYC, Intel Xeon).", "r²SCAN response to a field in VASP, 4 runs (98 to 103 atoms): 1,195 to 3,296 s each on 16 vCPUs (AMD EPYC, Intel Xeon).", "r²SCAN+rVV10 force constants in VASP, 4 runs (98 to 103 atoms): 1,322 to 1,532 s each on 16 vCPUs (AMD EPYC, Intel Xeon).", "r²SCAN+rVV10 elastic constants in VASP, 6 runs (98 to 103 atoms): 2,263 to 3,334 s each on 16 vCPUs (AMD EPYC, Intel Xeon).", "HSE06 levels in VASP, 4 runs (98 to 103 atoms): 200 to 439 s each on 16 vCPUs (AMD EPYC, Intel Xeon).", "r²SCAN optical spectrum in VASP, 4 runs (98 to 103 atoms): 1,271 to 2,038 s each on 16 vCPUs (AMD EPYC, Intel Xeon)."]}